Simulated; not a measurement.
{"formula": "TbMn2Si2", "space_group": "I4/mmm", "property": "phonon spectrum", "method": {"name": "harmonic phonons by finite displacements in r²SCAN", "program": "Our DFT code for the forces and phonopy 4.13 for the interpolation, with our own scripts for the force constants and sums", "known_error": "In our tests on crystals that r²SCAN makes magnetic metals, the highest optical frequency at Γ, without any longitudinal shift, was typically 4% from the measured one and at worst 19% (12 crystals), but it gave a stable ferromagnet (hcp Co) a large imaginary mode in two programs."}, "notes": ["The force constants are from frozen waves at 6 distinct wavevectors, on a superlattice that is at least 7 Å across.", "Its magnetic state has less symmetry than its space group, as has any distortion that comes with it, which can split modes, and where it makes two kinds of one named point, the softer is listed.", "The electrons are smeared by 0.15 eV, which weakens any anomaly that comes from the Fermi surface.", "On a superlattice under 10 Å across the displacements may be off by 5% or more, since it has few of the long waves on which they rest.", "The sums over the modes are given whether or not the crystal survives to each temperature, and leave out anharmonicity, thermal expansion, the electrons' part and the spins' part.", "The sums also lack the part of the 4f electrons that are held in the core.", "The k-points can move a metal's low modes far: in our tests a denser mesh raised one by half in one metal, and made a large imaginary one real in another.", "An instability that the Fermi surface causes between the calculated wavevectors could be missed, as could a weak one to a uniform strain.", "The Debye temperature is that of a Debye spectrum with the same mean frequency, and can lie far from the usual one, which rests on the sound waves.", "The dispersion's lines are in the reciprocal axes of the conventional cell, and run from Γ up to the wave that doubles the primitive cell. A point with * is interpolated, which is least sure for the lowest branches, and can make a real mode imaginary. On a superlattice under 10 Å across, a low mode with * can be off by half or more, as one was in our test of HfVGe. The moments make some equivalent directions unlike. Each line is only one of those, and its indices don't say which.", "Wavevectors q are in the reciprocal axes of the conventional cell.", "Our tests of these vibrations against measurement had no crystal with a partly filled 4f shell in the core.", "The remaining notes are on the crystal's structure and ground state.", "Tb is calculated as trivalent, with its 4f electrons held in the core, so their moment and levels are left out. Its PAW file is pslibrary's, regenerated with an added f projector that was set by agreement with VASP.", "r²SCAN can give a metal moments that are too large, or that the real one lacks, and can choose the wrong order.", "r²SCAN's large moments on Mn made several metals' volumes over 5% too large in our tests."], "caution": "The crystal's structure or ground state is in some doubt; see the notes after the results.", "structure": {"cell": {"a": 3.967, "c": 10.567}, "sites": [["Tb", "2a", 0, 0, 0], ["Mn", "4d", 0, 0.5, 0.25], ["Si", "4e", 0, 0, 0.3862]], "relaxed_in": "r²SCAN", "starting_structure": "a calculated one from the Materials Project"}, "values": {"has_imaginary_modes": false, "highest_frequency_cm-1": 416, "optical_frequencies_at_gamma_cm-1": [133, 143, 151, 187, 188, 218, 324, 325, 326, 329, 330, 385], "frequencies_at_zone_boundary_cm-1": {"q = (0, 0, 1)": [79, 90, 99, 119, 120, 181, 188, 189, 221, 257, 327, 329, 330, 334, 416], "q = (1/2, 0, 1/2)": [93, 109, 116, 137, 159, 161, 186, 202, 209, 272, 314, 319, 329, 330, 405], "q = (1/2, 1/2, 0)": [99, 107, 114, 146, 167, 184, 185, 190, 196, 264, 289, 324, 331, 334, 416]}, "dispersion_cm-1": {"(ζ, 0, 0)": {"ζ = 0": [0, 0, 0, 133, 143, 151, 187, 188, 218, 324, 325, 326, 329, 330, 385], "ζ = 1/4*": [70, 74, 88, 132, 146, 151, 181, 190, 210, 311, 316, 322, 328, 330, 393], "ζ = 1/2*": [94, 115, 117, 140, 156, 162, 172, 198, 198, 283, 306, 318, 327, 330, 406], "ζ = 3/4*": [80, 101, 105, 134, 141, 173, 180, 200, 213, 263, 317, 325, 329, 330, 414], "ζ = 1": [79, 90, 99, 119, 120, 181, 188, 189, 221, 257, 327, 329, 330, 334, 416]}, "(ζ, ζ, 0)": {"ζ = 0": [0, 0, 0, 133, 143, 151, 187, 188, 218, 324, 325, 326, 329, 330, 385], "ζ = 1/8*": [44, 53, 69, 133, 144, 149, 186, 188, 213, 316, 321, 325, 328, 330, 389], "ζ = 1/4*": [79, 92, 112, 137, 149, 152, 185, 187, 203, 297, 309, 323, 330, 332, 400], "ζ = 3/8*": [96, 105, 115, 144, 158, 176, 187, 189, 193, 274, 295, 323, 331, 333, 411], "ζ = 1/2": [99, 107, 114, 146, 167, 184, 185, 190, 196, 264, 289, 324, 331, 334, 416]}, "(0, 0, ζ)": {"ζ = 0": [0, 0, 0, 133, 143, 151, 187, 188, 218, 324, 325, 326, 329, 330, 385], "ζ = 1/4*": [27, 29, 39, 134, 141, 151, 186, 188, 219, 316, 324, 326, 327, 332, 392], "ζ = 1/2*": [53, 56, 70, 134, 135, 156, 185, 189, 220, 293, 326, 326, 328, 333, 404], "ζ = 3/4*": [72, 79, 90, 126, 126, 173, 185, 189, 221, 269, 327, 328, 330, 333, 413], "ζ = 1": [79, 90, 99, 119, 120, 181, 188, 189, 221, 257, 327, 329, 330, 334, 416]}}, "density_of_states": {"bin_width_cm-1": 25, "percent_of_modes": [0, 0, 2, 8, 10, 10, 9, 15, 5, 0, 2, 6, 11, 15, 0, 1, 6]}, "mean_frequency_cm-1": 220, "mean_frequency_by_element_cm-1": {"Tb": 107, "Mn": 200, "Si": 297}, "debye_temperature_of_the_mean_frequency_K": 422, "widest_gap_cm-1": 49, "branch_groups": [{"branches": 9, "range_cm-1": [0, 222], "kinetic_energy_percent": {"Mn": 54, "Tb": 33, "Si": 13}}, {"branches": 5, "range_cm-1": [257, 336], "kinetic_energy_percent": {"Si": 78, "Mn": 21}}, {"branches": 1, "range_cm-1": [385, 416], "kinetic_energy_percent": {"Si": 92}}], "zero_point_energy_meV_per_atom": 41.0, "vibrational_free_energy_meV_per_atom": {"50 K": 41, "100 K": 38, "200 K": 24, "298 K": 0, "600 K": -114, "1000 K": -325}, "vibrational_entropy_J_per_K_mol_atoms": {"50 K": 1.9, "100 K": 7.7, "200 K": 19.1, "298 K": 27.6, "600 K": 44.0, "1000 K": 56.6}, "isochoric_heat_capacity_J_per_K_mol_atoms": {"50 K": 4.7, "100 K": 12.4, "200 K": 19.9, "298 K": 22.4, "600 K": 24.3, "1000 K": 24.7}, "isochoric_specific_heat_at_298_K_J_per_g_K": 0.345, "mean_on_site_force_constant_N_per_m": {"Tb": 117, "Mn": 144, "Si": 157}, "rms_displacement_along_one_axis_at_298_K_Å": {"Tb": 0.071, "Mn": 0.072, "Si": 0.074}, "rms_displacement_along_one_axis_at_0_K_Å": {"Tb": 0.033, "Mn": 0.042, "Si": 0.048}, "rms_displacement_by_axis_at_298_K_Å": {"Tb": {"c": 0.076, "perpendicular to c": 0.068}, "Mn": {"c": 0.069, "perpendicular to c": 0.074}, "Si": {"c": 0.072, "perpendicular to c": 0.075}}}, "ground_state": {"method": "r²SCAN", "program": "our DFT code", "energy_above_hull_meV_per_atom": 0, "magnetic_order_without_4f_moments": "antiferromagnetic"}, "notes_on_the_results": {"notes": ["The zone's boundary is listed only where a wave doubles the cell. The softest mode there has 89% of its kinetic energy on Tb. Tb moves furthest.", "The forces are those of its calculated antiferromagnetic order at 0 K.", "The remaining notes are on the crystal's structure and ground state.", "In its magnetic order, a distortion strains the crystal by up to 0.4% and shifts atoms by up to 0.01 Å, which is averaged out in the structure that is given."]}, "run_times": {"this_property": ["Our DFT code, r²SCAN single point, 49 runs (spin-polarised): from 44 s to 6.1 min (both of those: 10 atoms, 540 k-points) on 16 vCPUs, summing to 2.0 h.", "phonopy, phonon spectrum and thermal properties from given force constants (5 atoms): 1 s on 4 vCPUs (AMD EPYC).", "phonopy, phonon density of states from given force constants (5 atoms): 1 s on 4 vCPUs (AMD EPYC).", "phonopy, phonon dispersion from given force constants (5 atoms): 2 s on 4 vCPUs (AMD EPYC).", "Together these used 32 vCPU-hours."]}}